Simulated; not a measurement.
{"property": "binding energies and charge levels of a defect pair", "host": "silicon", "formula": "Si", "space_group": "Fd-3m", "defect": "Pt on a site of Si next to an interstitial Na", "symbol": "Pt_Si–Na_i", "method": "The defects' values and the gaps are calculated by DFT, and not measured. The main ones are the hybrid HSE06's, with r²SCAN's beside them where those were obtained. The program is the DFT code, a plane-wave PAW code, at 420 eV, with one mean-value k-point in each supercell. In every functional the cell is held at r²SCAN's lattice, and the host's sites and the distances between them are r²SCAN's. At each charge r²SCAN relaxed many starts in the small cell (sites, bonds made or broken, spins and random moves), and the best of those in the main cell. HSE06 then relaxed the best few at the charges that might be stable, with further starts where a carrier might settle on one atom. In the main cell the lowest states' energies add r²SCAN's change from that k-point to a 2×2×2 mesh. Charged cells have Kumagai and Oba's correction (Phys. Rev. B 89, 195205), by our own code, with the static permittivity. Band edges are the perfect crystal's in the same functional, a hybrid's from a coarse mesh plus r²SCAN's change to a fine one, and they aren't shifted to the measured gap. As a check of the size, r²SCAN's lowest structures were relaxed again in the large cell. There is no spin–orbit coupling, dispersion term or vibrational energy. Each run's spin is collinear and fixed. Open shells with no net spin were tried only on dangling bonds in a covalent crystal, or where some moments had turned over by themselves. Holes on separate anions were mostly tried only with parallel spins, so their net spin is undecided.", "known_error": "Against 60 measured levels of pairs, most of them in Si and none a deep one in an oxide, this method's HSE06 missed by 0.09 eV on average and by at most 0.42, so close levels or spins may be in the wrong order, and 14 of the 60 came out metastable or at or beyond a band's edge. Against 18 measured binding energies HSE06 missed by 0.21 eV on average and by at most 0.74, nearly always binding too strongly. Other functionals' values weren't checked against measurements. Levels in wide-gap oxides and nitrides are probably less sure, since they move with the share of exact exchange. The large cell moved about 95% of r²SCAN's levels and bindings by 0.09 eV or less, though it tends to move a layered host's further. Searching 61 defects again, with three times the random moves, found a lower state in HSE06 for 5 of them, by 0.2 to 0.5 eV, and at 7 of 183 stable charges.", "definitions": "The two parts are nearest neighbours of their kinds of site, and an interstitial lies beside its partner or on an atom beside it. A binding energy is the separate parts' energy less the pair's, so it's positive where they attract. At a fixed charge the parts share it in the cheapest way that their counted states allow, which may leave a hole (h⁺) or an electron (e⁻) to the crystal. At a given Fermi level each has its own stable charge, and electrons come and go at that level. A neutral defect is the lowest of its neutral state and its charged ones with their carriers given to the crystal, at the band's edge or self-trapped. Each charge has the lowest sites, shape and spin that were found for it, so a level may join states on unlike sites. Levels are thermodynamic. Stable charges, structures and unlabelled values are HSE06's. A level at or just beyond an edge is of a localised state, and may lie inside the real gap, above all where HSE06's is too narrow. Another functional's values are for the same charges, from its own valence band, and may lie outside its own gap. They're left out where no such state was obtained in it, or its lowest isn't counted. A state isn't counted if a carrier has over 30% of its weight spread on the far half of the atoms, so shallow, hydrogen-like levels are missing, and such a donor or acceptor shows as charged across the gap. Nor is one in which the host breaks down at an extreme charge, by joining its anions with more holes than the parts bring or by further atoms leaving their sites, though most that have a milder charge's shape do count, as do most pairs with v_O at +2. Such states weren't searched in full. A state's energy is its cell's less the perfect cell's, with its electrons exchanged at the valence band's top and no reservoir for its atoms. Its nearest atoms are in Å from its middle. An atom's moment is the spin in its share of the cell, which can be a neighbour's dangling bond's. A small v is a vacancy.", "notes_with_values_in_HSE06_unless_they_name_another_method": ["Some of these results are doubtful; see the notes after them."], "band_gap_eV": {"HSE06": 1.14, "r2SCAN": 0.77}, "binding_energies": {"at_fixed_charge": [{"reaction": "Pt_Si(+1) + Na_i(+1) → Pt_Si–Na_i(+2)", "binding_eV": {"HSE06": -0.11, "r2SCAN": -0.07, "r2SCAN_in_the_large_cell": -0.04}}, {"reaction": "Pt_Si(0) + Na_i(+1) → Pt_Si–Na_i(+1)", "binding_eV": {"HSE06": 0.23, "r2SCAN": 0.25, "r2SCAN_in_the_large_cell": 0.26}}, {"reaction": "Pt_Si(-1) + Na_i(+1) → Pt_Si–Na_i(0)", "binding_eV": {"HSE06": 0.55, "r2SCAN": 0.52, "r2SCAN_in_the_large_cell": 0.55}}, {"reaction": "Pt_Si(-1) + Na_i(+1) + e⁻ → Pt_Si–Na_i(-1)", "binding_eV": {"HSE06": 0.84}}], "by_fermi_level_in_HSE06": [{"fermi_level": "the valence band's top", "reaction": "Pt_Si(+2) + Na_i(+1) + e⁻ → Pt_Si–Na_i(+2)", "binding_eV": {"HSE06": -0.16}}, {"fermi_level": "mid-gap", "reaction": "Pt_Si(0) + Na_i(+1) + e⁻ → Pt_Si–Na_i(0)", "binding_eV": {"HSE06": 0.28}}, {"fermi_level": "the conduction band's bottom", "reaction": "Pt_Si(-1) + Na_i(+1) + e⁻ → Pt_Si–Na_i(-1)", "binding_eV": {"HSE06": 0.84}}], "between_neutral_defects_in_HSE06": {"binding_eV": {"HSE06": 0.85}, "with_their_carriers_in_the_crystal": ["Na_i(+1)"]}}, "stable_charges_in_HSE06": [2, 1, 0, -1], "charge_transition_levels": [{"transition": "(+2/+1)", "above_valence_band_eV": {"HSE06": 0.04, "r2SCAN": -0.05, "r2SCAN_in_the_large_cell": -0.05}, "below_conduction_band_in_HSE06_eV": 1.1}, {"transition": "(+1/0)", "above_valence_band_eV": {"HSE06": 0.52, "r2SCAN": 0.36, "r2SCAN_in_the_large_cell": 0.39}, "below_conduction_band_in_HSE06_eV": 0.62}, {"transition": "(0/-1)", "above_valence_band_eV": {"HSE06": 0.85, "r2SCAN": 0.67, "r2SCAN_in_the_large_cell": 0.69}, "below_conduction_band_in_HSE06_eV": 0.29}], "parts_alone": {"Pt_Si": {"stable_charges_in_HSE06": [2, 1, 0, -1], "charge_transition_levels": [{"transition": "(+2/+1)", "above_valence_band_eV": {"HSE06": 0.05, "r2SCAN": -0.06, "r2SCAN_in_the_large_cell": -0.04}, "below_conduction_band_in_HSE06_eV": 1.09}, {"transition": "(+1/0)", "above_valence_band_eV": {"HSE06": 0.38, "r2SCAN": 0.27, "r2SCAN_in_the_large_cell": 0.26}, "below_conduction_band_in_HSE06_eV": 0.76}, {"transition": "(0/-1)", "above_valence_band_eV": {"HSE06": 0.84, "r2SCAN": 0.63, "r2SCAN_in_the_large_cell": 0.67}, "below_conduction_band_in_HSE06_eV": 0.3}]}, "Na_i": {"stable_charges_in_HSE06": [1], "charge_transition_levels": []}}, "states": [{"method": "HSE06, with r²SCAN's change to the finer mesh in its energy", "charge": 3, "stable_for_fermi_levels_eV": null, "net_spin_μB": 0, "structure": "One Pt lies on a 4-fold site of Si, with 4 Si at 2.36 to 2.45 Å and 1 Na at 2.76 Å. One Na lies between the sites, with 9 Si at 2.50 to 2.78 Å and 1 Pt at 2.76 Å. Those two atoms are 2.76 Å apart.", "energy_eV": {"HSE06": -13373.695}, "of_which_Kumagai_Oba_correction_eV": 1.046}, {"method": "HSE06, with r²SCAN's change to the finer mesh in its energy", "charge": 2, "stable_for_fermi_levels_eV": [0.0, 0.04], "net_spin_μB": 1, "structure": "One Pt lies on a 4-fold site of Si, with 4 Si at 2.36 to 2.43 Å and 1 Na at 2.73 Å. One Na lies between the sites, with 9 Si at 2.50 to 2.79 Å and 1 Pt at 2.73 Å. Those two atoms are 2.73 Å apart. Its largest moments, in μB, are 0.21 on Pt, 0.21 on Si and 0.11 on Si.", "energy_eV": {"HSE06": -13373.998}, "of_which_Kumagai_Oba_correction_eV": 0.526, "nearest_atoms": ["Pt -1.36 0.01 -0.01", "Na 1.36 -0.01 0.01", "Si -2.72 -1.39 -1.33", "Si -2.72 1.33 1.39", "Si -0.15 -1.47 1.47", "Si -0.09 1.47 -1.47", "Si 2.81 -1.45 -1.44", "Si 2.81 1.44 1.45", "Si 1.35 -2.78 0.00", "Si 1.35 0.00 2.78", "Si 1.38 0.00 -2.77", "Si 1.38 2.77 0.00", "Si 4.15 -0.01 0.01"], "next_state_found": {"method": "HSE06, with r²SCAN's change to the finer mesh in its energy", "higher_by_eV": {"HSE06": 0.09}, "net_spin_μB": 1, "structure": "One Pt lies on a 4-fold site of Si, with 4 Si at 2.36 to 2.43 Å and 1 Na at 2.59 Å. One Na lies between the sites, with 9 Si at 2.49 to 2.77 Å and 1 Pt at 2.59 Å. Those two atoms are 2.59 Å apart. Its largest moments, in μB, are 0.25 on Si and 0.18 on Pt."}}, {"method": "HSE06, with r²SCAN's change to the finer mesh in its energy", "charge": 1, "stable_for_fermi_levels_eV": [0.04, 0.52], "net_spin_μB": 0, "structure": "One Pt lies on a 4-fold site of Si, with 4 Si at 2.33 to 2.41 Å and 1 Na at 2.68 Å. One Na lies between the sites, with 9 Si at 2.50 to 2.79 Å and 1 Pt at 2.68 Å. Those two atoms are 2.68 Å apart.", "energy_eV": {"HSE06": -13373.955}, "of_which_Kumagai_Oba_correction_eV": 0.17, "nearest_atoms": ["Pt -1.34 0.04 -0.04", "Na 1.34 -0.04 0.04", "Si -2.73 -1.44 -1.18", "Si -2.73 1.19 1.44", "Si -0.28 -1.47 1.47", "Si -0.05 1.48 -1.47", "Si 2.78 1.39 1.49", "Si 2.78 -1.48 -1.39", "Si 1.30 -0.05 2.80", "Si 1.30 -2.80 0.05", "Si 4.12 -0.05 0.06", "Si 1.39 -0.01 -2.75", "Si 1.39 2.75 0.01"], "next_state_found": {"method": "HSE06, with r²SCAN's change to the finer mesh in its energy", "higher_by_eV": {"HSE06": 0.02}, "net_spin_μB": 0, "structure": "One Na lies between the sites, with 9 Si at 2.48 to 2.79 Å and 1 Pt at 2.59 Å. One Pt lies on a 4-fold site of Si, with 4 Si at 2.31 to 2.42 Å and 1 Na at 2.59 Å. Those two atoms are 2.59 Å apart."}}, {"method": "HSE06, with r²SCAN's change to the finer mesh in its energy", "charge": 0, "stable_for_fermi_levels_eV": [0.52, 0.85], "net_spin_μB": 1, "structure": "One Pt lies on a 4-fold site of Si, with 4 Si at 2.32 to 2.39 Å and 1 Na at 2.70 Å. One Na lies between the sites, with 9 Si at 2.51 to 2.82 Å and 1 Pt at 2.70 Å. Those two atoms are 2.70 Å apart. Its largest moments, in μB, are 0.23 on Pt, 0.12 on Si and 0.11 on Si.", "energy_eV": {"HSE06": -13373.431}, "of_which_Kumagai_Oba_correction_eV": 0, "nearest_atoms": ["Pt 0.05 1.35 -0.02", "Na -0.05 -1.35 0.02", "Si -1.36 2.49 1.42", "Si 1.33 2.62 -1.50", "Si 1.34 0.12 1.56", "Si -1.44 0.16 -1.46", "Si -1.48 -2.84 1.44", "Si 1.40 -2.82 -1.43", "Si -2.78 -1.37 -0.04", "Si 2.70 -1.35 0.04", "Si -0.04 -1.38 -2.77", "Si -0.02 -1.44 2.81", "Si -0.04 -4.17 0.00"], "next_state_found": {"method": "HSE06", "higher_by_eV": {"HSE06": 0.09}, "net_spin_μB": 3, "structure": "One Na lies between the sites, with 9 Si at 2.50 to 2.77 Å and 1 Pt at 2.55 Å. One Pt lies on a 4-fold site of Si, with 4 Si at 2.32 to 2.40 Å and 1 Na at 2.55 Å. Those two atoms are 2.55 Å apart. Its largest moments, in μB, are 0.69 on Pt, 0.29 on Si, 0.24 on Si, 0.24 on Si and 0.23 on Si."}}, {"method": "HSE06, with r²SCAN's change to the finer mesh in its energy", "charge": -1, "stable_for_fermi_levels_eV": [0.85, 1.14], "net_spin_μB": 0, "structure": "One Pt lies on a 4-fold site of Si, with 4 Si at 2.30 to 2.36 Å and 1 Na at 2.66 Å. One Na lies between the sites, with 9 Si at 2.51 to 2.85 Å and 1 Pt at 2.66 Å. Those two atoms are 2.66 Å apart.", "energy_eV": {"HSE06": -13372.579}, "of_which_Kumagai_Oba_correction_eV": 0.023, "nearest_atoms": ["Pt 0.02 1.33 -0.02", "Na -0.02 -1.33 0.02", "Si -1.41 2.42 1.41", "Si 1.43 2.51 -1.43", "Si -1.48 0.17 -1.42", "Si 1.42 0.16 1.48", "Si -1.44 -2.84 1.44", "Si 1.42 -2.83 -1.42", "Si -2.78 -1.40 -0.04", "Si 0.04 -1.40 2.78", "Si -0.05 -1.38 -2.74", "Si 2.74 -1.38 0.05", "Si -0.01 -4.19 0.01"], "next_state_found": {"method": "HSE06, with r²SCAN's change to the finer mesh in its energy", "higher_by_eV": {"HSE06": 0.09}, "net_spin_μB": 2, "structure": "One Na lies between the sites, with 9 Si at 2.50 to 2.75 Å and 1 Pt at 2.59 Å. One Pt lies on a 4-fold site of Si, with 4 Si at 2.31 to 2.38 Å and 1 Na at 2.59 Å. Those two atoms are 2.59 Å apart. Its largest moments, in μB, are 0.52 on Pt, 0.20 on Si, 0.19 on Si and 0.19 on Si."}}, {"method": "HSE06, with r²SCAN's change to the finer mesh in its energy", "charge": -2, "stable_for_fermi_levels_eV": null, "net_spin_μB": 1, "structure": "One Na lies between the sites, with 9 Si at 2.50 to 2.75 Å and 1 Pt at 2.56 Å. One Pt lies on a 4-fold site of Si, with 4 Si at 2.28 to 2.36 Å and 1 Na at 2.56 Å. Those two atoms are 2.56 Å apart. Its largest moments, in μB, are 0.27 on Pt and 0.17 on Si.", "energy_eV": {"HSE06": -13371.097}, "of_which_Kumagai_Oba_correction_eV": 0.238}], "search": {"charges_tried": [-3, -2, -1, 0, 1, 2, 3, 4, 5], "r2SCAN_relaxations_in_the_small_cell": 476, "r2SCAN_relaxations_in_the_main_cell": 35, "HSE06_relaxations": 20}, "host_crystal": {"lattice": "relaxed in r²SCAN", "primitive_cell_Å": ["0.0000 2.7221 -2.7221", "-2.7221 -2.7221 0.0000", "0.0000 2.7221 2.7221"], "atoms_Å": ["Si -2.0415 0.6805 -2.0416", "Si -0.6805 2.0416 2.0416"], "static_permittivity_in_r2SCAN_xx_yy_zz": [11.7, 11.7, 11.7], "supercells": {"small": {"atoms": 64, "nearest_image_Å": 10.9}, "main": {"atoms": 216, "nearest_image_Å": 16.3, "matrix": [[-3, -6, -3], [-3, 0, 3], [-3, 0, -3]], "k_point": [0.23, -0.23, -0.25]}, "large": {"atoms": 512, "nearest_image_Å": 21.8}}}, "notes_on_the_results": {"notes_with_values_in_HSE06_unless_they_name_another_method": ["Pt_Si–Na_i(+1) has another spin within 0.1 eV, so its spin is undecided.", "Pt_Si–Na_i(0) has another spin within 0.1 eV, so its spin is undecided.", "Pt_Si–Na_i(-1) has another spin within 0.1 eV, so its spin is undecided.", "Pt_Si(0) has another spin within 0.1 eV, so its spin is undecided.", "Pt_Si(-1) has another spin within 0.1 eV, so its spin is undecided."]}, "run_times": ["search of many r²SCAN relaxations, four at a time, in the small cell, 13 runs (64 to 65 atoms): 498 to 1,046 s each on 16 vCPUs (AMD EPYC).", "r²SCAN relaxation, in the main cell, 36 runs: 70 to 704 s each on 8 vCPUs (AMD EPYC, Intel Xeon).", "HSE06 band edges, in the primitive cell (2 atoms): 7 s on 32 vCPUs (AMD EPYC).", "r²SCAN band edges, in the primitive cell, 2 runs (2 atoms): 6 to 14 s each on 32 vCPUs (AMD EPYC).", "HSE06 relaxation, in the main cell, 21 runs: 7 to 26 s each on one H100.", "r²SCAN single point, in the main cell on 2×2×2 k-points, 30 runs: 87 to 401 s each on 16 vCPUs (AMD EPYC, Intel Xeon).", "r²SCAN single point, in the main cell, 15 runs: 65 to 180 s each on 8 vCPUs (AMD EPYC).", "r²SCAN relaxation, in the large cell: 113 s on 32 vCPUs (AMD EPYC).", "r²SCAN relaxation, in the large cell, 4 runs: 11 to 34 s each on one H100."]}